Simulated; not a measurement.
{"material": "amorphous H₄₀Si₃₇B₁₈C₅ at 1.777 g/cm³", "nominal_atomic_percent": {"B": 18.0, "C": 5.0, "H": 40.0, "Si": 37.0}, "how_its_cells_were_made": "Learned potentials (NEPs) cooled 6 melts of about 139 atoms (starting temperature 2300 to 2600 K) at 5.1 to 5.7 K/ps, at the stated density. Of several coolings of each, the amorphous one of lowest energy was annealed by the learned potential PET-MAD. The amorphous ones were 6 from NEP89. VASP, in r²SCAN+rVV10 without spin, then relaxed each glass's atoms at 0 K. Springs hindered gas molecules from forming while it was hot. The density is an input. So fast a quench leaves far more dangling bonds than a real film has, and the composition may really crystallise or unmix.", "caution": "Some of these results are doubtful; see the notes after them.", "remarks": ["Some of these results are doubtful; see the notes after them."], "cell": "Number 1 of 6. One cell's values scatter about the glass's.", "atoms_in_the_cell": {"B": 25, "C": 7, "H": 55, "Si": 51}, "structure": {"method": "A learned potential's quench, last relaxed in r²SCAN+rVV10 by our DFT code.", "cubic_cell_side_angstrom": 11.985, "positions_angstrom": {"B": [[10.59, 3.14, 9.07], [2.76, 8.24, 8.28], [3.67, 11.61, 4.6], [6.52, 11.69, 2.43], [3.75, 11.85, 2.82], [4.24, 10.33, 3.59], [3.97, 7.02, 8.71], [0.65, 8.03, 1.26], [0.42, 4.56, 5.42], [3.49, 6.56, 10.37], [2.86, 9.2, 11.27], [5.24, 10.78, 4.95], [11.65, 8.58, 4.67], [5.15, 0.65, 2.17], [4.89, 7.6, 10.1], [2.34, 6.68, 9.05], [4.4, 9.28, 10.49], [4.36, 8.73, 8.82], [4.0, 7.92, 11.54], [2.96, 9.59, 9.51], [0.7, 6.29, 5.41], [5.99, 10.31, 3.4], [1.6, 1.96, 1.28], [0.13, 5.51, 3.83], [5.0, 10.86, 2.1]], "C": [[11.37, 1.84, 4.24], [1.73, 3.63, 5.41], [1.23, 8.9, 4.16], [0.04, 10.93, 7.66], [2.07, 1.33, 8.77], [1.44, 4.02, 10.83], [11.72, 7.5, 5.85]], "H": [[5.11, 9.25, 8.05], [0.03, 4.63, 1.15], [0.95, 11.93, 3.37], [5.4, 10.2, 5.97], [1.68, 2.86, 6.19], [10.93, 8.05, 3.69], [1.33, 10.95, 1.42], [11.57, 3.86, 9.04], [1.86, 3.1, 4.46], [2.67, 11.39, 5.23], [11.58, 2.75, 3.69], [0.16, 7.97, 6.74], [4.64, 7.79, 6.26], [7.42, 11.55, 1.52], [2.35, 0.71, 7.92], [0.78, 4.84, 3.08], [10.86, 1.13, 3.6], [3.31, 8.49, 2.13], [0.01, 7.35, 0.49], [0.58, 5.42, 6.39], [4.7, 7.72, 0.51], [2.59, 10.68, 9.24], [1.52, 2.95, 10.62], [0.26, 10.82, 8.72], [2.5, 10.07, 0.02], [11.34, 4.11, 5.75], [4.5, 6.26, 7.98], [5.6, 11.85, 11.64], [3.66, 9.31, 3.67], [3.54, 5.51, 10.93], [1.11, 0.98, 9.18], [0.48, 2.37, 1.3], [11.51, 11.88, 7.49], [1.88, 6.54, 5.38], [1.97, 2.36, 8.45], [1.56, 4.57, 9.91], [0.97, 10.92, 7.09], [2.0, 8.14, 3.91], [2.01, 1.56, 0.2], [1.69, 5.83, 8.54], [10.69, 2.17, 8.36], [2.39, 8.53, 7.18], [4.87, 10.25, 1.09], [2.27, 4.3, 11.49], [10.76, 2.08, 5.11], [11.39, 10.11, 7.33], [0.32, 1.42, 4.59], [2.84, 1.26, 9.54], [11.25, 11.47, 5.1], [0.04, 10.41, 11.56], [2.9, 5.69, 3.47], [2.64, 4.21, 5.58], [1.61, 9.17, 5.16], [1.38, 9.74, 3.49], [10.74, 7.12, 6.13]], "Si": [[5.07, 3.25, 8.5], [5.89, 4.57, 6.72], [5.2, 2.41, 1.3], [9.26, 6.51, 1.29], [3.3, 5.59, 2.03], [7.04, 3.14, 9.7], [9.47, 7.86, 8.24], [7.68, 9.21, 11.41], [9.77, 0.1, 10.75], [0.15, 9.96, 0.99], [2.6, 7.69, 1.11], [1.93, 0.33, 2.33], [6.62, 6.8, 4.03], [8.65, 6.07, 4.92], [8.06, 7.89, 6.34], [7.12, 5.72, 0.55], [10.34, 6.19, 11.19], [8.3, 10.68, 7.67], [5.69, 1.17, 7.54], [10.12, 5.4, 3.26], [11.79, 4.31, 11.7], [5.6, 5.79, 2.27], [10.41, 2.55, 11.04], [1.5, 8.17, 9.98], [8.86, 2.44, 0.88], [9.42, 9.81, 9.88], [6.38, 3.71, 2.9], [4.95, 0.89, 5.38], [6.42, 11.38, 8.81], [6.92, 3.4, 11.97], [5.82, 6.9, 6.16], [8.2, 4.31, 6.43], [8.72, 8.8, 1.55], [11.09, 8.07, 9.91], [8.79, 3.42, 3.02], [10.22, 10.53, 2.18], [8.92, 4.12, 8.64], [8.59, 6.22, 9.6], [3.06, 3.28, 1.48], [6.76, 7.12, 10.7], [8.4, 10.08, 5.27], [5.87, 2.99, 4.98], [8.17, 2.3, 5.09], [5.84, 10.59, 10.9], [8.14, 1.01, 7.15], [9.0, 0.13, 0.97], [6.97, 11.89, 4.39], [7.31, 8.88, 3.43], [8.06, 1.05, 9.46], [10.58, 10.29, 4.51], [0.28, 7.32, 3.07]]}}, "density": {"method": "It's an input.", "g_per_cm3": 1.78}, "pressure": {"method": "The static pressure at that density, in r²SCAN+rVV10 by our DFT code.", "known_error": "It was within 1.5 GPa of VASP's in 19 films. It depends on the quench, and isn't a prediction of a deposited film's stress.", "gpa": 1.4}, "thermal_conductivity": {"method": "Calculated by the harmonic theory of Allen and Feldman, in r²SCAN+rVV10 without spin, by our plane-wave PAW DFT code. That relaxed the cell's atoms again at its volume, to 0.003 eV/Å, and found its force constants by perturbation theory, at 500 eV and the k-point (¼, ¼, ¼). They were interpolated to 4×4×4 wavevectors. The long-ranged forces of the Born charges are left out in this cell, where the filled and empty levels at that k-point, which may be a defect's, lie within 0.5 eV, and the levels there are smeared by 0.05 eV. A mode's diffusivity sums its couplings to the others by the heat flux, and we gave that sum's delta function a Gaussian's standard deviation of 1.3 meV, which is four spacings of the lower half of the modes. The modes have Bose–Einstein statistics, and the structure is frozen at every temperature. Anharmonicity, the long free paths of sound waves, any electrons' heat and a film's interfaces are left out.", "known_error": "It failed its check, and can read far too low. For 17 films of silicon nitride, silicon and carbon at room temperature, it gave a median 0.7 of the measured value, and 0.4 to 1.0 for eight in ten. It told them apart no better than one constant does. Hydrogenated silicon came out at a third of the measured value, and a bulk diamond-like carbon at under a tenth. Three carbon films read 0.8 to 1.5 at room temperature, and 0.4 to 0.9 at 100 K.", "at_300_k_w_per_m_k": 0.421, "along_x_y_and_z_at_300_k_w_per_m_k": [0.372, 0.487, 0.403], "by_temperature_w_per_m_k": {"100 K": 0.269, "150 K": 0.339, "200 K": 0.379, "250 K": 0.404, "300 K": 0.421, "400 K": 0.44, "500 K": 0.45, "600 K": 0.456}}, "notes_on_the_results": {"caution": ["Some or all of this glass's cells have partly unmixed, into domains about as wide as a cell. So the values can depend on the cell's size, and needn't be a uniform glass's."], "remarks": ["The cells together hold free molecules, which a real film might lose: 5 C2H6, 18 CH4."]}, "run_times": ["r²SCAN+rVV10 relaxation, perturbation theory and Allen–Feldman sums in our DFT code (138 atoms): 1,876 s on 16 vCPUs (AMD EPYC)."]}